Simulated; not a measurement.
{"formula": "LaPdPtZn2", "space_group": "Imm2", "property": "orbital make-up of the electronic states", "method": {"name": "r²SCAN, with Löwdin's projections of the states", "program": "our DFT code", "known_error": "In our tests on 61 crystals, our DFT code and VASP agreed within 0.05 eV on a centre and 1 point on a share nine times in ten, but another choice of orbitals often changes a share by 10 to 60% of itself, and typically moves a centre by 0.1 eV, or by 0.3 for an early metal's d and 0.7 for a metal's p."}, "notes": ["Our DFT code projects the states on free atoms' orbitals, made orthogonal by Löwdin's method, and our own script averages over energy, so counts and shares are approximate.", "A shell's centre is the mean energy of the middle 80% of its filled states, over all its element's atoms, and its marks are the means around their 10% and 90% points. Its count includes its share of the bonds, so a formally empty shell has one too.", "In our tests against measurement (in arXiv:1505.05245 and arXiv:2007.11150), r²SCAN put the d states of Zn and Cd 1.6 to 3.2 eV too high.", "Energies are from the Fermi level, and states are counted down to −12 eV, or −17 for La 5d and Zn 3d. A shell may have gaps between its marks, so its centre is a mean and needn't be a level. Weight in a distant band can pull a mark far out, and the centre too.", "Densities of states are of both spins, and are converged to about 5%, except beside narrow peaks and in dips. Those at the Fermi level are averaged over about 0.1 eV, so beside a steep edge they take in its tail.", "The d shell of La is wide enough to take in part of the neighbours' states, so its weight in the filled states and at the Fermi level can be too high.", "The f shell of La is empty in the free atom, so its count is mixed in from other states, and its weight in the filled states and at the Fermi level depends much on the projection.", "These states are calculated without spin–orbit coupling, which would split Pt 5d."], "caution": "Some of these results are doubtful; see the notes after them.", "structure": {"cell": {"a": 3.93, "b": 4.146, "c": 11.806}, "sites": [["La", "2a", 0, 0, 0], ["Pd", "2b", 0, 0.5, 0.2609], ["Pt", "2a", 0, 0, 0.4145], ["Zn", "2a", 0, 0, 0.629], ["Zn", "2b", 0, 0.5, 0.7601]], "relaxed_in": "r²SCAN", "starting_structure": "a calculated one from the Alexandria database"}, "values": {"filled_shells": {"La 5d": {"electrons_per_atom": 2.3, "centre_eV": -2.75, "lower_mark_eV": -5.8, "upper_mark_eV": -0.3}, "La 4f": {"electrons_per_atom": 0.2, "centre_eV": -2.21, "lower_mark_eV": -4.6, "upper_mark_eV": -0.2}, "Pd 4d": {"electrons_per_atom": 9.5, "centre_eV": -2.9, "lower_mark_eV": -4.6, "upper_mark_eV": -1.6}, "Pt 5d": {"electrons_per_atom": 9.1, "centre_eV": -3.45, "lower_mark_eV": -4.8, "upper_mark_eV": -1.9}, "Zn 3d": {"electrons_per_atom": 10.0, "centre_eV": -7.38, "lower_mark_eV": -7.7, "upper_mark_eV": -6.9}}, "states_at_the_fermi_level_per_eV_per_atom": 0.48, "mean_states_per_eV_per_atom_in_ranges_from_the_fermi_level": {"−1.5 to 0 eV": 0.4, "−0.3 to 0 eV": 0.54, "0 to 0.3 eV": 0.46, "0 to 1.5 eV": 0.52}, "shares_at_the_fermi_level_percent": {"La 5d": 34, "Pd 4d": 10, "Pt 5d": 8, "La 4f": 4, "Zn 3d": 1, "the rest": 43}, "states_at_the_fermi_level_per_eV_per_atom_of_its_element": {"La 5d": 0.81, "La 4f": 0.1, "Pd 4d": 0.24, "Pt 5d": 0.2, "Zn 3d": 0.012}}, "ground_state": {"method": "r²SCAN", "program": "our DFT code", "energy_above_hull_meV_per_atom": 99, "magnetic_order": "none"}, "notes_on_the_results": {"notes": ["Within 1.5 eV of the Fermi level the density of states, per eV and atom and averaged over about 0.1 eV, is highest (0.58) at +1.20 eV. Within 1.5 eV of the Fermi level it is lowest (0.30) at −1.35 eV.", "The rest of the states lies in shells that aren't named, such as most elements' outer s, or in no orbital, as between the atoms. At the Fermi level it is so large that the named shells are a poor description. Most metals' empty p shells aren't projected on, so their neighbours' counts and shares take in part of that weight."]}, "run_times": {"this_property": ["Our DFT code, r²SCAN single point with density of states (5 atoms, 10×10×10 k-mesh, 18×18×18 k-mesh for the density of states): 22 s on 16 vCPUs (AMD EPYC)."]}}